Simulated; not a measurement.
{"formula": "ZrCoIrGa", "space_group": "F-43m", "property": "magnetocrystalline anisotropy and orbital moments", "method": {"name": "r²SCAN with spin–orbit coupling, in the projected form, by second variation, summed by tetrahedra", "program": "dft", "known_error": "On 20 ferromagnetic metals in our tests, given their measured structures and orders, it had the measured easy direction for 16 and the anisotropy constant within a factor of two for 10, but another order can reverse its sign. r²SCAN has no unique form for spins that can tilt. On 60 random magnets with small cells, in the DFT code but with smearing, older PAW data and coarser k-meshes, the spin–orbit part in its multicollinear form, which we trust less, differed from the projected form's by a median of 21%, and had the other sign for 6. In the projected form, second variation came within 10% of self-consistent runs for 56 of the 58 of those that had both."}, "notes": ["With so heavy an element, second variation can be a third off a self-consistent result.", "The anisotropy is for 0 K, and includes the dipolar energy. We haven't tested the orbital moments against measurements.", "The remaining notes are on the crystal's structure and ground state.", "r²SCAN puts the magnetic metals Cr, Fe and Co too low in energy beside many of their compounds, so one that has been made can seem unstable, most of all where that element is among its competing phases.", "r²SCAN can give a metal moments that are too large, or that the real one lacks, and can choose the wrong order."], "structure": {"cell": {"a": 6.229}, "sites": [["Zr", "4a", 0, 0, 0], ["Co", "4c", 0.25, 0.25, 0.25], ["Ir", "4d", 0.75, 0.75, 0.75], ["Ga", "4b", 0.5, 0.5, 0.5]], "relaxed_in": "r²SCAN", "starting_structure": "a calculated one from the Open Quantum Materials Database"}, "values": {"anisotropy_constant_MJ_per_m3": -2.72, "anisotropy_energy_meV_per_magnetic_atom": -1.0, "easy_plane_at_right_angles_to": "c", "direction_is_clear_of_the_k_point_error": true, "orbital_moments_μB": {"spins along c": {"Co": 0.036, "Ir": 0.026}, "spins along a": {"Co": 0.037, "Ir": 0.012}}}, "ground_state": {"method": "r²SCAN", "program": "dft", "energy_above_hull_meV_per_atom": 35, "magnetic_order": "antiferromagnetic"}, "notes_on_the_results": {"notes": ["In the calculated order, spins are opposed in 2/3 of the Co–Co pairs at 4.40 Å and in none at 6.23 Å. The real crystal's pattern can be another.", "Spin–orbit coupling is added to the collinear state by second variation. In r²SCAN the spin moments within atomic spheres are Co ±1.52, Ir ±0.09 μB.", "The spins lie in the plane at right angles to c. Along c they cost 1.03 meV per magnetic atom more, so K = −2.72 MJ/m³, to within about 0.09 from the k-points and how they are summed. The order has less symmetry than the crystal, and this is for the domain whose spins are reversed by the shortest step along [011] and kept by that along [110].", "In meV per magnetic atom, the energy along a less that along c is made of −0.95 from spin–orbit coupling in second variation with smearing, −0.07 from removing the smearing and −0.01 from the dipolar fields between the atoms (without a sample's shape). Half the change in each element's spin–orbit energy is Zr −0.15, Co −0.08, Ir −0.56, Ga +0.04. That splits what two elements cause together equally between them, and would add up to the first part if second order were exact.", "Orbital moments are means over a site's atoms, projected on orthogonalised (Löwdin) atomic orbitals, in second variation, and positive where parallel to the atom's spin.", "The dipolar part is summed over the spin density of the run without spin–orbit coupling. It leaves out each atom's field on itself, taking an atom to be all the points that lie nearest to it.", "In its projected form, r²SCAN sees the spin density only along the direction that is being tested, so a tilt of the spins away from that direction has no exchange field.", "The finest k-mesh has 3,456 points. The directions' energies are summed on it by tetrahedra, which have no smearing but converge more slowly with the k-mesh. The density, the spin and orbital moments and the elements' shares have a Gaussian smearing of 0.1 eV. The PAW data and the cutoff, of 627 eV, are the defaults of the DFT code."]}, "run_times": {"this_property": ["r²SCAN single point (8 atoms, 432 k-points, spin-polarised): 35 s on 4 vCPUs (Intel Xeon).", "NumPy and SciPy, dipolar sum over the spin density: 4 s on 4 vCPUs (Intel Xeon).", "r²SCAN single point with force-theorem magnetic anisotropy, continued from the converged state (8 atoms, 432 k-points, 3,456-point k-mesh for the non-self-consistent bands, spin-polarised): 6.2 min on 4 vCPUs (Intel Xeon).", "Together these used 28 vCPU-minutes."]}}